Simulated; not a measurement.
{"formula": "Zr3Ru", "space_group": "P4/mmm", "property": "electric field gradients and quadrupole couplings", "method": {"name": "r²SCAN", "program": "dft", "known_error": "In our tests on 74 crystals, 83 quadrupole couplings of various elements lay typically 10% from the measured ones, and within 25% four times in five, though small ones can be far off."}, "notes": ["The gradients are for atoms at rest. Vzz is the tensor's principal value of largest size. A coupling is the size of eQVzz/h, for the isotope's tabulated quadrupole moment Q (Stone, IAEA, INDC(NDS)-0833, 2021). A site's number counts its element's sites in the structure's order."], "caution": "Some of these results are doubtful; see the notes after them.", "structure": {"cell": {"a": 3.281, "c": 7.477}, "sites": [["Zr", "1a", 0, 0, 0], ["Zr", "2h", 0.5, 0.5, 0.2846], ["Ru", "1b", 0, 0, 0.5]], "relaxed_in": "r²SCAN", "starting_structure": "a calculated one from the Alexandria database"}, "values": {"sites": {"Zr1": {"Vzz_1e21_V_per_m2": 3.28, "asymmetry": 0.0, "isotope": "91Zr", "quadrupole_coupling_size_MHz": 14.0, "highest_NQR_line_MHz": 4.19}, "Zr2": {"Vzz_1e21_V_per_m2": 1.33, "asymmetry": 0.0, "isotope": "91Zr", "quadrupole_coupling_size_MHz": 5.67, "highest_NQR_line_MHz": 1.7}, "Ru": {"Vzz_1e21_V_per_m2": -1.15, "asymmetry": 0.0, "Vzz_axis": "along c", "isotope": "101Ru", "quadrupole_coupling_size_MHz": 12.8, "highest_NQR_line_MHz": 3.85}}}, "ground_state": {"method": "r²SCAN", "program": "dft", "energy_above_hull_meV_per_atom": 43, "magnetic_order": "none"}, "notes_on_the_results": {"notes": ["By Löwdin's projections, Ru's d orbitals hold 7.43 electrons, and dxy + dx²−y² − (dxz + dyz)/2 − dz² is −0.01, with z along the axis of Vzz. These counts move charge from anions to cations, so they compare only between sites with like neighbours, and to about 0.03 electron. A positive imbalance makes Vzz more positive, but uneven p orbitals, which aren't counted, often outweigh it.", "At Zr1 and Zr2, a coarser mesh of k-points may change the gradient by up to a quarter, or by 0.04 × 10²¹ V/m² where it is small."]}, "run_times": {"this_property": ["r²SCAN single point with electric field gradients (4 atoms, 12,500 k-points): 8 s on 16 vCPUs (AMD EPYC).", "r²SCAN single point with electric field gradients (4 atoms, 5,054 k-points): 30 s on 4 vCPUs (Intel Xeon).", "r²SCAN single point (4 atoms, 2,700 k-points): 16 s on 4 vCPUs (Intel Xeon).", "Together these used 5.2 vCPU-minutes."]}}